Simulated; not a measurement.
{"formula": "Ti10Al3Sb3", "space_group": "P-62m", "property": "electric field gradients and quadrupole couplings", "method": {"name": "r²SCAN", "program": "dft", "known_error": "In our tests on 74 crystals, 83 quadrupole couplings of various elements lay typically 10% from the measured ones, and within 25% four times in five, though small ones can be far off."}, "notes": ["The gradients are for atoms at rest. Vzz is the tensor's principal value of largest size. A coupling is the size of eQVzz/h, for the isotope's tabulated quadrupole moment Q (Stone, IAEA, INDC(NDS)-0833, 2021). A site's number counts its element's sites in the structure's order.", "Spin–orbit coupling is left out, which can move the gradients at and beside Sb. In our tests it moved some heavy elements' by next to nothing, and Bi's in Bi₂Se₃ by over half."], "caution": "Some of these results are doubtful; see the notes after them.", "values": {"sites": {"Ti1": {"Vzz_1e21_V_per_m2": -4.03, "asymmetry": 0.18, "isotope": "49Ti", "quadrupole_coupling_size_MHz": 24.1, "highest_NQR_line_MHz": 5.14}, "Ti2": {"Vzz_1e21_V_per_m2": 2.21, "asymmetry": 0.02, "isotope": "49Ti", "quadrupole_coupling_size_MHz": 13.2, "highest_NQR_line_MHz": 2.82}, "Ti3": {"Vzz_1e21_V_per_m2": -2.29, "asymmetry": 0.0, "isotope": "49Ti", "quadrupole_coupling_size_MHz": 13.7, "highest_NQR_line_MHz": 2.93}, "Al": {"Vzz_1e21_V_per_m2": 2.25, "asymmetry": 0.81, "isotope": "27Al", "quadrupole_coupling_size_MHz": 7.98, "highest_NQR_line_MHz": 2.18}, "Sb": {"Vzz_1e21_V_per_m2": -11.4, "asymmetry": 0.9, "Vzz_axis": "at right angles to c", "isotope": "121Sb", "quadrupole_coupling_size_MHz": 150, "highest_NQR_line_MHz": 40.4}}}, "structure": {"cell": {"a": 7.868, "c": 5.299}, "sites": [["Ti", "3f", 0.2459, 0, 0], ["Ti", "3g", 0.7626, 0, 0.5], ["Ti", "4h", "1/3", "2/3", 0.2409], ["Al", "3f", 0.6103, 0, 0], ["Sb", "3g", 0.3993, 0, 0.5]], "relaxed_in": "r²SCAN", "starting_structure": "a calculated one, made by putting other elements into a structure from the Materials Project or the Crystallography Open Database and relaxing it with the learned potential PET-OMat"}, "ground_state": {"method": "r²SCAN", "program": "dft", "energy_above_hull_meV_per_atom": 51, "magnetic_order": "none"}, "notes_on_the_results": {"notes": ["By Löwdin's projections, Sb's p orbital along the axis of Vzz holds 1.31 electrons, and the two across it 1.24 each on average. These counts move charge from anions to cations, so they compare only between sites with like neighbours, and to about 0.03 electron. In our tests an imbalance of under 0.2 electron followed the gradient poorly.", "At Ti1, Ti2, Ti3 and Al, a coarser mesh of k-points may change the gradient by up to a quarter, or by 0.04 × 10²¹ V/m² where it is small.", "Where the asymmetry is near 1, Vzz's sign and axis say little."]}, "run_times": {"this_property": ["r²SCAN single point with electric field gradients, 2 runs (16 atoms): 14 s (490 k-points) and 20 s (768 k-points) on 16 vCPUs (AMD EPYC).", "r²SCAN single point (16 atoms, 490 k-points): 30 s on 16 vCPUs (AMD EPYC).", "Together these used 17 vCPU-minutes."]}}